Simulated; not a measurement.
{"formula": "MgCo3Ga2", "space_group": "P4/mmm", "property": "orbital make-up of the electronic states", "method": {"name": "r²SCAN, with Löwdin's projections of the states", "program": "our DFT code", "known_error": "In our tests on 61 crystals, our DFT code and VASP agreed within 0.05 eV on a centre and 1 point on a share nine times in ten, but another choice of orbitals often changes a share by 10 to 60% of itself, and typically moves a centre by 0.1 eV, or by 0.3 for an early metal's d and 0.7 for a metal's p."}, "notes": ["Our DFT code projects the states on free atoms' orbitals, made orthogonal by Löwdin's method, and our own script averages over energy, so counts and shares are approximate.", "A shell's centre is the mean energy of the middle 80% of its filled states, over all its element's atoms, and its marks are the means around their 10% and 90% points. Its count includes its share of the bonds, so a formally empty shell has one too.", "Energies are from the Fermi level, and states are counted down to −12 eV, or −17 for Ga 4s and Ga 4p. A shell may have gaps between its marks, so its centre is a mean and needn't be a level. Weight in a distant band can pull a mark far out, and the centre too.", "Densities of states are of both spins, and are converged to about 5%, except beside narrow peaks and in dips. Those at the Fermi level are averaged over about 0.1 eV, so beside a steep edge they take in its tail.", "The rest of the states lies in shells that aren't named, such as most elements' outer s, or in no orbital, as between the atoms. Most metals' empty p shells aren't projected on, so their neighbours' counts and shares take in part of that weight.", "The remaining notes are on the crystal's structure and ground state.", "r²SCAN puts the magnetic metals Cr, Fe and Co too low in energy beside many of their compounds, so one that has been made can seem unstable, most of all where that element is among its competing phases.", "r²SCAN can give a metal moments that are too large, or that the real one lacks, and can choose the wrong order."], "caution": "The crystal's structure or ground state is in some doubt; see the notes after the results.", "structure": {"cell": {"a": 2.938, "c": 8.676}, "sites": [["Mg", "1a", 0, 0, 0], ["Co", "1d", 0.5, 0.5, 0.5], ["Co", "2h", 0.5, 0.5, 0.1876], ["Ga", "2g", 0, 0, 0.3359]], "relaxed_in": "r²SCAN", "starting_structure": "a calculated one from the Alexandria database"}, "values": {"filled_shells": {"Co 3d": {"electrons_per_atom": 8.0, "centre_eV": -1.65, "lower_mark_eV": -3.4, "upper_mark_eV": -0.5}, "Ga 4s": {"electrons_per_atom": 1.1, "centre_eV": -7.32, "lower_mark_eV": -10.3, "upper_mark_eV": -3.4}, "Ga 4p": {"electrons_per_atom": 2.5, "centre_eV": -4.1, "lower_mark_eV": -8.4, "upper_mark_eV": -1.2}}, "states_at_the_fermi_level_per_eV_per_atom": 0.37, "mean_states_per_eV_per_atom_in_ranges_from_the_fermi_level": {"−1.5 to 0 eV": 1.44, "−0.3 to 0 eV": 0.51, "0 to 0.3 eV": 0.29, "0 to 1.5 eV": 0.44}, "shares_at_the_fermi_level_percent": {"Co 3d": 77, "Ga 4p": 9, "Ga 4s": 1, "the rest": 13}, "states_at_the_fermi_level_per_eV_per_atom_of_its_element": {"Co 3d": 0.57, "Ga 4s": 0.008, "Ga 4p": 0.1}}, "ground_state": {"method": "r²SCAN", "program": "our DFT code", "energy_above_hull_meV_per_atom": 102, "magnetic_order": "antiferromagnetic"}, "notes_on_the_results": {"notes": ["Within 1.5 eV of the Fermi level the density of states, per eV and atom and averaged over about 0.1 eV, is highest (2.36) at −0.95 eV. It stays above half of that from −1.98 to −0.38 eV, which reaches beyond those 1.5 eV. Within 1.5 eV of the Fermi level it is lowest (0.23) at +0.45 eV.", "The remaining notes are on the crystal's structure and ground state.", "In its magnetic order, a distortion strains the crystal by up to 2.2%, which is averaged out in the structure that is given."]}, "run_times": {"this_property": ["Our DFT code, r²SCAN single point with density of states (12 atoms, 588 k-points, 3,168-point k-mesh for the density of states, spin-polarised): 2.3 min on 16 vCPUs (AMD EPYC)."]}}